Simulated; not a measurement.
{"formula": "WAl14", "space_group": "P4_2/mnm", "property": "orbital make-up of the electronic states", "method": {"name": "r²SCAN, with Löwdin's projections of the states", "program": "our DFT code", "known_error": "In our tests on 61 crystals, our DFT code and VASP agreed within 0.05 eV on a centre and 1 point on a share nine times in ten, but another choice of orbitals often changes a share by 10 to 60% of itself, and typically moves a centre by 0.1 eV, or by 0.3 for an early metal's d and 0.7 for a metal's p."}, "notes": ["Our DFT code projects the states on free atoms' orbitals, made orthogonal by Löwdin's method, and our own script averages over energy, so counts and shares are approximate.", "A shell's centre is the mean energy of the middle 80% of its filled states, over all its element's atoms, and its marks are the means around their 10% and 90% points. Its count includes its share of the bonds, so a formally empty shell has one too.", "Energies are from the Fermi level, and states are counted down to −17 eV. A shell may have gaps between its marks, so its centre is a mean and needn't be a level. Weight in a distant band can pull a mark far out, and the centre too.", "Densities of states are of both spins, and are converged to about 5%, except beside narrow peaks and in dips. Those at the Fermi level are averaged over about 0.1 eV, so beside a steep edge they take in its tail.", "The rest of the states lies in shells that aren't named, such as most elements' outer s, or in no orbital, as between the atoms. Most metals' empty p shells aren't projected on, so their neighbours' counts and shares take in part of that weight.", "These states are calculated without spin–orbit coupling, which would split W 5d."], "values": {"filled_shells": {"W 5d": {"electrons_per_atom": 5.5, "centre_eV": -2.61, "lower_mark_eV": -5.5, "upper_mark_eV": -0.7}, "Al 3p": {"electrons_per_atom": 2.1, "centre_eV": -4.48, "lower_mark_eV": -9.0, "upper_mark_eV": -0.9}}, "states_at_the_fermi_level_per_eV_per_atom": 0.42, "mean_states_per_eV_per_atom_in_ranges_from_the_fermi_level": {"−1.5 to 0 eV": 0.37, "−0.3 to 0 eV": 0.38, "0 to 0.3 eV": 0.46, "0 to 1.5 eV": 0.4}, "shares_at_the_fermi_level_percent": {"Al 3p": 56, "W 5d": 15, "the rest": 29}, "states_at_the_fermi_level_per_eV_per_atom_of_its_element": {"W 5d": 0.95, "Al 3p": 0.25}}, "structure": {"cell": {"a": 9.632, "c": 5.167}, "sites": [["W", "2a", 0, 0, 0], ["Al", "4f", 0.4035, 0.4035, 0], ["Al", "8i", 0.0726, 0.7337, 0], ["Al", "8i", 0.1302, 0.455, 0], ["Al", "8j", 0.1739, 0.1739, 0.2513]], "relaxed_in": "r²SCAN", "starting_structure": "a calculated one from the Open Quantum Materials Database"}, "ground_state": {"method": "r²SCAN", "program": "our DFT code", "energy_above_hull_meV_per_atom": 103, "magnetic_order": "none"}, "notes_on_the_results": {"notes": ["Within 1.5 eV of the Fermi level the density of states, per eV and atom and averaged over about 0.1 eV, is highest (0.51) at the upper end of that range. Within 1.5 eV of the Fermi level it is lowest (0.29) at −0.85 eV."]}, "run_times": {"this_property": ["Our DFT code, r²SCAN single point with density of states (30 atoms, 112 k-points, 637-point k-mesh for the density of states): 35 s on 16 vCPUs (Intel Xeon)."]}}